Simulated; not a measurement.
{"formula": "C10Cl8", "space_group": "P2_1/c", "property": "point defect", "of": {"defect": "S on Cl's site", "site": ["Cl", "4e", 0.4748, 0.4986, 0.156]}, "method": {"name": "r²SCAN+rVV10 supercell at one k-point, searched from several starting structures in PBEsol, corrected for its size, and set against HSE06's band edges", "program": "VASP 6.6.1, with our DFT code for the band edges and the permittivity, and pydefect 0.10.1 for the correction", "known_error": "Twenty-four acceptors' levels were 0.26 eV from measured ones on average, and mostly too deep; formation energies were 0.5 eV off for Schottky and Frenkel pairs, nearly all in halides, and a like calculation of neutral oxygen vacancies was 0.8 eV off."}, "notes": ["The remaining notes are on the crystal's structure and ground state.", "In a crystal of molecules, the gap in r²SCAN+rVV10 was typically 35 to 45% narrower than by G₀W₀ in our tests."], "caution": "Some of these results are doubtful; see the notes after them.", "values": {"host_band_gap_eV": 2.91, "stable_charges": [0, -1], "transition_levels": [{"charges": "0/-1", "above_valence_band_eV": 1.7, "below_conduction_band_eV": 1.21}], "formation_energy_with_fermi_level_at_valence_band_top_eV": {"+1": 2.13, "0": 1.41, "-1": 3.12}, "formation_energy_with_fermi_level_in_mid_gap_eV": 1.41, "growth_for_these_energies": {"chemical_potentials_from_elements_at_0_K_eV": {"S": -0.14, "Cl": -0.4}, "in_equilibrium_with": ["the phases into which the crystal would decompose, in its place", "elemental C", "solid C₂Cl₆ from the Materials Project", "solid S₂Cl₂ from the Materials Project"]}, "unpaired_electrons": {"0": 1, "-1": 0}, "capture_of_a_carrier": {"charge_before": -1, "captures": "hole", "zero_phonon_line_eV": 1.7, "relaxation_energy_eV": 0.07, "mean_phonon_energy_meV": null, "huang_rhys_factor": null, "classical_barrier_to_nonradiative_capture_eV": null, "emission_peak_if_radiative_eV": 1.63, "emission_width_at_300_K_eV": 0.15}}, "structure": {"cell": {"a": 9.655, "b": 7.086, "c": 19.317, "beta": 111.02}, "sites": [["C", "4e", 0.0334, 0.1245, 0.2373], ["C", "4e", 0.0578, 0.1752, 0.1162], ["C", "4e", 0.0946, 0.6797, 0.4181], ["C", "4e", 0.1075, 0.1294, 0.316], ["C", "4e", 0.1248, 0.1243, 0.1924], ["C", "4e", 0.1238, 0.6185, 0.3006], ["C", "4e", 0.1855, 0.6376, 0.3769], ["C", "4e", 0.2596, 0.1053, 0.3477], ["C", "4e", 0.277, 0.0723, 0.2267], ["C", "4e", 0.3433, 0.0636, 0.3029], ["Cl", "4e", 0.0176, 0.1822, 0.3759], ["Cl", "4e", 0.1608, 0.2435, 0.5662], ["Cl", "4e", 0.1757, 0.7356, 0.5099], ["Cl", "4e", 0.2454, 0.5694, 0.2563], ["Cl", "4e", 0.3487, 0.1178, 0.4417], ["Cl", "4e", 0.3726, 0.6151, 0.4226], ["Cl", "4e", 0.3777, -0.0074, 0.1754], ["Cl", "4e", 0.4748, 0.4986, 0.156]], "relaxed_in": "r²SCAN+rVV10", "starting_structure": "a measured one from the Crystallography Open Database"}, "ground_state": {"method": "r²SCAN+rVV10", "program": "our DFT code", "energy_above_hull_meV_per_atom": 128, "magnetic_order": "none"}, "notes_on_the_results": {"notes": ["Charges from +1 to −1 were calculated, in a supercell of 144 atoms whose images lie 12.0 Å apart. There, at one mean-value k-point, away from Γ, VASP relaxed eleven defect structures with PBEsol, and then, with r²SCAN+rVV10, the best at each charge that the defect held. A relaxation stops, often at its first step in the second functional, once it is predicted to gain under 4 meV more in the first or 8 meV in the second, and that gain is counted. One that runs out of steps may have up to 50 meV left. The size correction (after Kumagai and Oba) uses a static permittivity of 2.4 to 4.3 by axis. Of three sites it is on the one that is lowest at a charge of −1, by 0.06 and 0.19 eV in PBEsol. Its other charges were started only there, and on another site its levels may differ. Of the eight sites that Cl has, only three were calculated.", "Aligned by the mean electrostatic potential, HSE06's valence-band top lies 0.35 eV below r²SCAN+rVV10's, and its conduction-band bottom 0.29 eV above r²SCAN+rVV10's, whose gap is 2.28 eV with the supercell's settings. Unless it is said below, a deep level stays put while those edges move, so its depth changes by that edge's shift.", "At a charge of −1, it has 1 C at 1.69 Å, where Cl had 1 C at 1.71 Å. At a charge of 0, with one unpaired electron and 47% of the atoms' spin on one S and one C, it has 1 C at 1.68 Å, where Cl had 1 C at 1.71 Å.", "By these energies the crystal can't form from Cl₂ at 1000 K and 1 bar (−1.20 eV for Cl), so, of the growths that its competing phases allow, the one that needs the least of that gas is taken, whether or not it is the best. These energies put the crystal 128 meV per atom above its competing phases of other formulas, so it is taken as level with them, which narrows the chemical potentials' range or fixes them.", "At a charge of −1 the defect can capture a hole from the valence-band top, which frees 1.70 eV. The atoms then move, by 1.8 amu^½ Å in mass-weighted distance, and give 0.07 eV to phonons, so the emission peaks at 1.63 eV. They relax too little within the cell for the phonons' energy to be told from noise, but by a classical estimate the band is 0.15 eV wide at half its height at 300 K. As it came, that energy is 95 meV, for a Huang–Rhys factor of 0.8, which is only for information. The two states' parabolas cross 9.0 eV up, which is the classical barrier to capture without light. Any error in HSE06's gap passes into these energies. With so little relaxation the barrier can't be told from noise either. In our tests in GaN, this method's emission peaks were 0.15 to 0.9 eV too low.", "No growth is in equilibrium with so unstable a crystal. Its own atoms' chemical potentials are on average 0.13 eV higher than those that are used, and one element's may be many times that, which would shift the formation energies, but not the levels.", "At a charge of +1, where it isn't stable, the last carriers may be the band's own, which only so small a cell holds near the defect. Only the nearest neighbours are listed, so longer bonds may be left out. HSE06 often makes so wide a gap too narrow, by a few tenths of an eV or, in the widest, by over 2 eV, so levels may lie further from one edge or both than is given, and one just inside the true gap may be missed. The edges' error also passes into the formation energies of charged states, and of those with a shallow or localised carrier."]}, "run_times": {"this_property": ["Our DFT code, r²SCAN single point, 2 runs (72 atoms): 8 s (8 k-points) and 27 s (36 k-points) on 16 vCPUs (Intel Xeon).", "Our DFT code, r²SCAN single point with band energies, 4 runs (72 atoms): from 30 s (18 k-points, bands at 4 k-points) to 74 s (8 k-points, bands at 38 k-points) on 16 vCPUs, summing to 3.6 min.", "Our DFT code, HSE06 single point with band energies (72 atoms, 4 k-points, bands at 3 k-points): 4.3 min on 32 vCPUs (Intel Xeon).", "Our DFT code, r²SCAN DFPT Γ-point phonons, permittivity and Born charges with their ground state (72 atoms, 12 k-points, further k-points of its own for the field's response): 8.0 min on 16 vCPUs (Intel Xeon).", "pydefect, finite-size charge corrections, 11 runs: 2 to 3 s each on 4 vCPUs (AMD EPYC), summing to 26 s.", "Its runs, timed or not, include those on the perfect crystal, and any on an element, but not those behind its hull of competing phases."]}}